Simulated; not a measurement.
{"formula": "Ti3GaC", "space_group": "P2/m", "property": "plasma frequency and Fermi velocity", "method": {"name": "r²SCAN", "program": "The DFT code and BoltzTraP2 26.3.1", "known_error": "In our tests on 28 metals, its plasma frequencies missed the measured ones by 13% in the median and were mostly too high, most of all in the magnets Fe and FeSn, at 1.7 and 2.6 times the measured."}, "notes": ["BoltzTraP2 interpolated the bands from 5723 irreducible k-points. The sums over the Fermi surface are at 300 K, without spin–orbit coupling. The plasma frequency is Drude's, unscreened. All electrons are taken to have one mean free path λ, which isn't calculated. Correlations that make electrons heavier are left out."], "caution": "The crystal's structure or ground state is in some doubt; see the notes after the results.", "values": {"plasma_frequency_eV": 2.86, "rms_fermi_velocity_1e5_m_per_s": 2.85, "resistivity_times_mean_free_path_1e-16_ohm_m2": 18.6, "lowest_plasma_frequency_eV": 2.43, "highest_plasma_frequency_eV": 3.57, "resistivity_times_mean_free_path_along_best_axis_1e-16_ohm_m2": 12.8, "resistivity_times_mean_free_path_along_worst_axis_1e-16_ohm_m2": 24.7}, "structure": {"cell": {"a": 3.057, "b": 4.124, "c": 5.754, "beta": 96.4}, "sites": [["Ti", "1a", 0, 0, 0], ["Ti", "2n", 0.448, 0.5, 0.7512], ["Ga", "1c", 0, 0, 0.5], ["C", "1b", 0, 0.5, 0]], "relaxed_in": "r²SCAN", "starting_structure": "a calculated one from the Alexandria database"}, "ground_state": {"method": "r²SCAN", "program": "dft", "energy_above_hull_meV_per_atom": 112, "magnetic_order": "none"}, "notes_on_the_results": {"notes": ["The plasma frequency is 3.57 eV at 2° from a, 2.44 along b and 2.43 at 2° from the normal to the ab plane, with a root mean square of 2.86. On their own k-mesh, these sums have 0.56 states per eV and atom at the Fermi level.", "The resistivity times λ is 12.8 × 10⁻¹⁶ Ω m² at 3° from a, 23.2 at 3° from the normal to the ab plane and 24.7 along b, with a harmonic mean of 18.6.", "The remaining notes are on the crystal's structure and ground state.", "The crystal lies 112 meV per atom above another structure of this formula, one from OQMD in space group Cmcm."]}, "run_times": {"this_property": ["r²SCAN single point with band energies, 4 runs (5 atoms, 624 k-points): from 17 s (bands at 320 k-points) to 21 s (bands at 296 k-points) on 4 vCPUs (Intel Xeon), summing to 77 s.", "r²SCAN single point with band energies, 4 runs (5 atoms, 624 k-points): from 5 s (bands at 2,057 k-points) to 23 s (bands at 2,861 k-points) on 16 vCPUs, summing to 43 s.", "BoltzTraP2, band interpolation and Boltzmann transport, 3 runs (5 atoms, 4 bands): from 4 s (296 irreducible k-points) to 15 s (2,057 irreducible k-points) on 4 vCPUs (Intel Xeon), summing to 25 s.", "BoltzTraP2, band interpolation and Boltzmann transport (5 atoms, 4 bands, 5,723 irreducible k-points): 73 s on 32 vCPUs (AMD EPYC).", "Together these used 57 vCPU-minutes."]}}